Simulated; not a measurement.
{"property": "migration barrier, by several methods", "host": "HfO2", "host_structure": "monoclinic", "defect": "interstitial Ti", "charge": 4, "unpaired_electrons": 0, "definition": "The highest point of the lowest path that was found on which the guest can travel without end in at least one direction, counted from the defect's lowest form (a form is a relaxed local minimum), at a fixed charge and spin. As for diffusion in equilibrium, the path needn't pass through that form, though a guest that starts there has to get out of it first. The guest may take a host atom's site while that atom stays beside it (within 3.3 Å for the lowest form, unless the path has a lower one, and about 4.7 Å on the way, or 0.3 Å more in the larger cell). It leaves out the energy to form the defect, and any trapping at others. That path is r²SCAN's, for travel along [1 0 1]. A rough first look in r²SCAN tried the charges +4, +3 and +2. This one was taken as the lowest of those over part of the gap. It needn't be the stable one at a given Fermi level.", "in_every_method": "The structures are r²SCAN's, in fixed supercells on the host's r²SCAN lattice, and the other methods' values are at those. A method shares the doubts of those that it builds on. There is no zero-point, thermal or spin–orbit term, and the two functionals have no added dispersion term. The values are for supercells with no spin polarisation, and a state with opposite moments on two parts of the defect can be lower. A charged cell has a uniform background, and no correction, which would nearly cancel in a barrier.", "check_against_measurements": "The only measured barriers of interstitials in oxides were of H, Li and He in TiO₂, SnO₂ and In₂O₃. The methods agreed far better with each other than with those. The search can miss a lower form or path, which no later method would mend, and a measured barrier can include trapping or be along a harder direction.", "methods": [{"method": "r²SCAN", "program": "dft", "how": "Plane-wave PAW DFT, on the host's r²SCAN lattice, with the supercell fixed and all atoms free. Forms were relaxed from many starts and joined by climbing-image elastic bands, in r²SCAN at 420 eV, in 96 sites with one mean-value k-point. The search then went on from its low forms and hops in 240 sites with the Γ point. In all it took 152 relaxations and 103 bands in r²SCAN. r²SCAN's barrier is from single points on the deciding structures, at 520 eV with one mean-value k-point. Those runs were made earlier, and aren't among the times below.", "known_error": "It missed 5 measured barriers in oxides by 0.42 eV on average (at worst 1.16 too low).", "barrier_eV": 2.39}, {"method": "HSE06", "program": "dft", "how": "r²SCAN's value, plus the change from r²SCAN to HSE06 in self-consistent single points, in 96 sites at 520 eV with one mean-value k-point.", "known_error": "It missed 5 measured barriers in oxides by 0.44 eV on average (at worst 1.17 too low).", "barrier_eV": 2.32}, {"method": "RPA+ on r²SCAN's orbitals", "program": "dft", "how": "r²SCAN's value, plus the change from r²SCAN to exact exchange with random-phase correlation and a local short-range correction, evaluated once on r²SCAN's orbitals. That is for the whole cell of 96 sites at 500 eV, without the cores' correlation, at the one k-point (½, ½, 0).", "known_error": "It missed 5 measured barriers in oxides by 0.47 eV on average (at worst 1.16 too low). Another k-point moved its change by up to 0.24 eV in a test with a small gap, and by 0.03 or less in four others.", "barrier_eV": 2.42, "each_run_with_its_scf": ["65.7 minutes on 60 vCPUs, with 39 GiB", "57.3 minutes on 60 vCPUs, with 39 GiB"]}, {"method": "RPA+ on HSE06's orbitals", "program": "dft", "how": "HSE06's value, plus the change from HSE06 to exact exchange with random-phase correlation and a local short-range correction, evaluated once on HSE06's orbitals. That is for the whole cell of 96 sites at 500 eV, without the cores' correlation, at the one k-point (½, ½, 0).", "known_error": "It missed 5 measured barriers in oxides by 0.47 eV on average (at worst 1.16 too low). Other k-points moved its change by up to 0.05 eV in five hops in Si and Ge.", "barrier_eV": 2.44, "each_run_with_its_scf": ["67.1 minutes on 60 vCPUs, with 62 GiB", "153.0 minutes on 60 vCPUs, with 62 GiB"]}, {"method": "CCSD(T) embedded in RPA+", "program": "dft", "how": "The value in RPA+ on HSE06's orbitals, plus the change when coupled cluster with singles, doubles and perturbative triples replaces it for a region around the defect, in the same cell and at the same k-point. It keeps about 8 to 11 virtual natural orbitals for each occupied one, with an MP2 correction for more. The rest of the crystal stays in RPA+.", "known_error": "It missed 5 measured barriers in oxides by 0.46 eV on average (at worst 1.13 too low). A larger region or more virtual orbitals moved it by up to 0.03 eV in five simple closed-shell hops.", "why_null": "It wasn't run, since a region of whole shells, with all the nearest neighbours of the atoms that change, would have over about 48 occupied orbitals, the limit that was set for these machines' memory.", "barrier_eV": null}], "structures": {"about": "r²SCAN's places in the smaller cell, in Å, of the atoms near the change, at the minimum and then at the saddle, where like atoms are paired by nearness. The saddle needn't lie beside the minimum, so the arrows needn't show a single hop, and an atom's periodic image may be nearer to the guest than the place that is shown.", "unit_cell_ang": [[5.114, 0.0, 0.0], [0.0, 5.182, 0.0], [-0.871, 0.0, 5.223]], "supercell_ang": [[-1.741, 0.0, 10.446], [9.357, 0.0, 5.223], [-0.871, 10.363, 5.223]], "atoms": ["Ti 0.00 0.00 0.00 → -0.44 -0.03 -0.80", "Hf -0.40 -0.43 -3.58 → 0.30 -0.20 -4.43", "O 0.34 -1.01 -1.56 → 0.48 -1.21 -1.73", "O 0.93 1.40 -0.72 → 0.80 1.24 -0.59", "O -1.66 0.83 0.22 → -1.79 0.98 0.36", "O 0.48 0.53 1.75 → 0.35 0.76 2.12", "O -1.47 1.10 -2.34 → -1.41 0.96 -2.10", "O -0.10 -1.76 0.86 → -0.04 -1.60 0.73", "O 0.75 -2.00 -4.21 → 0.81 -2.09 -4.27", "O 1.37 0.60 -3.31 → 1.37 0.77 -3.09", "O -1.06 1.01 -4.96 → -1.14 1.09 -4.96", "O 1.76 1.44 -5.98 → 1.49 1.12 -5.61", "O -1.93 -1.61 -2.54 → -2.08 -1.70 -2.43", "O -1.57 -1.50 -5.13 → -1.44 -1.46 -5.22", "O -2.48 -1.54 0.10 → -2.38 -1.45 0.06", "O 1.17 -1.19 -6.88 → 1.14 -1.13 -6.72", "Hf -1.62 -0.60 1.98 → -1.38 -0.46 1.90", "Hf -0.88 2.68 -1.04 → -0.91 2.73 -0.96", "Hf -0.93 -2.75 -0.97 → -0.94 -2.80 -1.00", "Hf 2.37 -0.05 -1.59 → 2.37 -0.09 -1.46", "Hf -3.11 -0.10 -1.44 → -3.24 -0.17 -1.42", "O 2.68 -1.47 -0.03 → 2.75 -1.53 -0.01", "Hf 1.72 2.23 1.22 → 1.64 2.14 1.28", "Hf -0.02 -2.73 -6.08 → -0.01 -2.80 -6.18", "O -0.07 3.17 0.89 → -0.04 3.25 0.84"]}, "run_times": ["r²SCAN single point, in the DFT code, 2 runs (97 atoms): 15 to 17 s each on 16 vCPUs (AMD EPYC).", "HSE06 single point, in the DFT code, 2 runs (97 atoms): 89 to 96 s each on 16 vCPUs (AMD EPYC).", "RPA+ single point on r²SCAN's orbitals, in the DFT code, 2 runs (97 atoms): 3,440 to 3,942 s each on 60 vCPUs (Intel Xeon).", "RPA+ single point on HSE06's orbitals, in the DFT code, 2 runs (97 atoms): 4,029 to 9,180 s each on 60 vCPUs (Intel Xeon)."]}